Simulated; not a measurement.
{"formula": "CeIrIn", "space_group": "P-62m", "property": "altermagnetism and spin splitting", "method": {"name": "r²SCAN", "program": "dft", "known_error": "Its classing of a given order agreed with a second analysis for all 137 antiferromagnets in our tests, so it is as sure as the calculated order and structure."}, "notes": ["The values leave out spin–orbit coupling.", "The remaining notes are on the crystal's structure and ground state.", "r²SCAN leaves the 4f electron of trivalent Ce at the Fermi level, which can make an insulator a metal. A partly filled 4f shell has several states in r²SCAN, and a calculation can end in one that is up to 0.1 eV per atom above the lowest."], "caution": "The crystal's structure or ground state is in some doubt; see the notes after the results.", "values": {"is_altermagnet": false, "largest_spin_moment_within_a_sphere_μB": 0.46}, "structure": {"cell": {"a": 7.535, "c": 4.002}, "sites": [["Ce", "3f", 0.4129, 0, 0], ["Ir", "1a", 0, 0, 0], ["Ir", "2d", "1/3", "2/3", 0.5], ["In", "3g", 0.7496, 0, 0.5]], "relaxed_in": "r²SCAN", "starting_structure": "a calculated one from the Materials Project"}, "ground_state": {"method": "r²SCAN", "program": "dft", "energy_above_hull_meV_per_atom": 0, "magnetic_order": "antiferromagnetic", "kind_of_order_is_decided_in_this_method": false}, "notes_on_the_results": {"notes": ["In the calculated order, spins are opposed in 2/3 of the Ce–Ce pairs at 3.94 Å and in all at 4.00 Å. The real crystal's pattern can be another.", "It isn't an altermagnet, since a translation takes one spin's atoms to the other's, which makes the two spins' bands the same at every k-point. None of the orders that were searched is one.", "The remaining notes are on the crystal's structure and ground state.", "The magnetic order is undecided, since the lowest states are too close to rank with confidence. DFT often gives a metal weak moments that the real one lacks, so this one's may not be real.", "Spin–orbit coupling takes the ground state's largest spin moment from 0.45 to 0.26 μB."]}}